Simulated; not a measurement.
{"formula": "YZn3", "space_group": "Pnma", "property": "surface energy and work function", "of": {"face": "(1 0 0)", "terminations": ["Zn, with Zn at 0.51 Å beneath it as cut", "Zn, with YZn at 0.91 Å beneath it as cut"]}, "method": {"name": "r²SCAN on a slab", "program": "dft", "known_error": "In our r²SCAN tests, work functions were 0.2 eV too low on average and up to 0.7 (37 faces of 16 crystals), and five elements' mean surface energies within 21% of measurement; compounds' are untested."}, "notes": ["The surface stress is rough: in our test on one face of a metal, it went from 0.8 to 1.9 N/m with the mesh and the thickness.", "The cut breaks 25.3 Y–Zn (2.97 to 3.41 Å) and 16.1 Zn–Zn (2.54 to 2.80 Å) bonds per nm², for the two new faces together.", "The slab's two sides differ, so its energy and stress are their means, and any pair of numbers is in the order of the terminations.", "The slab is bare and stoichiometric. A learned potential (PET-OMat) chose its cut and starting positions, from which r²SCAN relaxed it, with its middle held. A reconstruction may have been missed, and no other thickness was tried."], "structure": {"cell": {"a": 6.644, "b": 4.338, "c": 10.009}, "sites": [["Y", "4c", 0.2202, 0.25, 0.1601], ["Zn", "4c", 0.0845, 0.25, 0.8541], ["Zn", "4c", 0.2761, 0.25, 0.4554], ["Zn", "4c", 0.4619, 0.25, 0.8931]], "relaxed_in": "r²SCAN", "starting_structure": "a measured one from the Crystallography Open Database", "slab": {"atoms": 32, "thickness_A": 13.3, "surface_cell": {"a": 4.34, "b": 10.01, "gamma": 90.0}}}, "values": {"mean_surface_energy_J_per_m2": 1.32, "work_function_eV": [4.01, 3.67], "mean_tensile_surface_stress_averaged_over_directions_N_per_m": 0.6, "outer_atoms_move_out_from_slab_middle_A": [{"Zn": -0.17}, {"Zn": -0.21}]}, "ground_state": {"method": "r²SCAN", "program": "dft", "energy_above_hull_meV_per_atom": 0, "magnetic_order": "none"}, "notes_on_the_results": {"notes": ["Another cut of this face gives 1.36 J/m², as the mean of its two sides.", "Another cut of this face gives 1.42 J/m²."]}, "run_times": {"this_property": ["The learned potential PET-OMat, first guess at the structure, which DFT may not use (16 atoms): 11 s on 4 vCPUs (Intel Xeon).", "The learned potential PET-OMat, screening and relaxations of candidate slabs, 3 runs (at most 112 atoms): from 65 s (1 face) to 5.1 min (14 faces) on 16 vCPUs (AMD EPYC), summing to 7.4 min.", "r²SCAN relaxation in a fixed cell, 6 runs (cell with vacuum): from 26 s (32 atoms, 27 k-points, 5 steps) to 2.6 min (64 atoms, 20 k-points, 5 steps) on 16 vCPUs (AMD EPYC), summing to 5.9 min.", "r²SCAN single point, 10 runs: from 17 s (16 atoms, 819 k-points) to 2.1 min (64 atoms, 42 k-points, cell with vacuum) on 16 vCPUs (AMD EPYC), summing to 7.8 min.", "Together these used 5.6 vCPU-hours.", "These runs were for 6 cuts of its faces together."]}}